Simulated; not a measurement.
{"formula": "Ca2Cu3AgSn4", "space_group": "P-4m2", "property": "Mössbauer parameters", "of": {"nucleus": "119Sn"}, "method": {"name": "r²SCAN", "program": "dft", "known_error": "In our tests its isomer shifts missed 27 measured ones by 0.12 mm/s on average, and its splittings were typically a quarter off, and too large for tin(II)."}, "notes": ["The parameters are for atoms at rest. Velocities are for the γ ray of 23.87 keV. The splitting has the sign of eQVzz, for the excited level's tabulated quadrupole moment Q of −132 mb (Stone, IAEA, INDC(NDS)-0833, 2021). A site's number counts its element's sites in the structure's order.", "The isomer shift is against CaSnO₃ or SnO₂, from the density at the nucleus by a straight line that is fitted to the measured shifts of 27 sites. How well it ranks similar crystals hasn't been tested.", "Spin–orbit coupling is left out, which can move the gradients at and beside Sn. In our tests it moved some heavy elements' by next to nothing, and Bi's in Bi₂Se₃ by over half.", "The remaining notes are on the crystal's structure and ground state.", "r²SCAN puts grey tin, the reference for Sn, about 0.1 eV per atom too far below white tin, the metal (against the real difference in Mehl et al., arXiv:2010.07168). So a metal's formation energy can be about 0.1 eV too high for each Sn atom, as our fit to measured intermetallics also finds, with a wide scatter. That changes its energy above the hull only where elemental Sn is a competing phase."], "values": {"sites": {"Sn1": {"isomer_shift_mm_per_s": 2.03, "quadrupole_splitting_mm_per_s": 1.03, "Vzz_1e21_V_per_m2": -12.4, "asymmetry": 0, "Vzz_axis": "along c"}, "Sn2": {"isomer_shift_mm_per_s": 2.03, "quadrupole_splitting_mm_per_s": 1.06, "Vzz_1e21_V_per_m2": -12.7, "asymmetry": 0, "Vzz_axis": "along c"}, "Sn3": {"isomer_shift_mm_per_s": 1.82, "quadrupole_splitting_mm_per_s": 0.11, "Vzz_1e21_V_per_m2": -1.2, "asymmetry": 0.75, "Vzz_axis": "along c (towards a neighbouring Cu)"}}, "mean_isomer_shift_mm_per_s": 1.93}, "structure": {"cell": {"a": 4.457, "c": 10.974}, "sites": [["Ca", "2g", 0, 0.5, 0.2424], ["Cu", "1a", 0, 0, 0], ["Cu", "2g", 0, 0.5, 0.6326], ["Ag", "1b", 0.5, 0.5, 0], ["Sn", "1c", 0.5, 0.5, 0.5], ["Sn", "1d", 0, 0, 0.5], ["Sn", "2g", 0, 0.5, 0.8622]], "relaxed_in": "r²SCAN", "starting_structure": "a calculated one from the Alexandria database"}, "ground_state": {"method": "r²SCAN", "program": "dft", "energy_above_hull_meV_per_atom": 42, "magnetic_order": "none"}, "notes_on_the_results": {"notes": ["At Sn3, a coarser mesh of k-points changes the quadrupole splitting by 0.02 mm/s.", "By Löwdin's projections, Sn1's valence shell holds 1.52 s and 3.00 p electrons, of which the p orbital along the axis of Vzz holds 1.18 electrons, and the two across it 0.91 each on average; Sn2's valence shell holds 1.52 s and 3.00 p electrons, of which the p orbital along the axis of Vzz holds 1.19 electrons, and the two across it 0.91 each on average; Sn3's valence shell holds 1.51 s and 3.40 p electrons, of which the p orbital along the axis of Vzz holds 1.11 electrons, and the two across it 1.14 each on average. These counts move charge from anions to cations, so they compare only between sites with like neighbours, and to about 0.03 electron. In our tests such counts followed large changes of a gradient, but not always those of about 10%. In a few test crystals an s electron was worth about +3.6 mm/s of shift, and a p electron −0.4."]}, "run_times": {"this_property": ["r²SCAN single point with electric field gradients (10 atoms, 1,960 k-points): 35 s on 16 vCPUs (AMD EPYC).", "r²SCAN single point with electric field gradients (10 atoms, 784 k-points): 55 s on 4 vCPUs (AMD EPYC).", "r²SCAN single point (10 atoms, 384 k-points): 45 s on 4 vCPUs (AMD EPYC).", "Together these used 16 vCPU-minutes."]}}